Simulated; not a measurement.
{"formula": "Cs4IBr3", "space_group": "Cmmm", "property": "Bader charges", "method": {"name": "r²SCAN+rVV10, with Bader's analysis of the density", "program": "our DFT code", "known_error": "In our tests on over 100 crystals, our DFT code's and VASP's mean charges of an element differed by 0.01 e in the median, and by about 0.3 e at most, in perchlorates, where our DFT code's match a calculation with all the electrons."}, "notes": ["A Bader charge is not an oxidation state: in a salt it's usually smaller, and in an alloy it also counts how the atoms share the space.", "Our own script averages the atoms' charges, and gives any maximum of the density on a bond between two like atoms of a non-metal or metalloid to those atoms.", "The values leave out spin–orbit coupling.", "The remaining notes are on the crystal's structure and ground state.", "The gap of a halide in r²SCAN+rVV10 is typically 25 to 35% too narrow, by our tests.", "With spin–orbit coupling a gap in r²SCAN+rVV10 is usually too narrow, so it needn't be nearer the real one than the gap without."], "structure": {"cell": {"a": 10.378, "b": 14.681, "c": 5.19}, "sites": [["Cs", "4g", 0.2378, 0, 0], ["Cs", "4j", 0, 0.2441, 0.5], ["I", "2c", 0.5, 0, 0.5], ["Br", "2d", 0, 0, 0.5], ["Br", "4e", 0.25, 0.25, 0]], "relaxed_in": "r²SCAN+rVV10", "starting_structure": "a calculated one from the Alexandria database"}, "values": {"mean_charges_e": {"Cs": 0.83, "I": -0.8, "Br": -0.84}, "mean_basin_volumes_Å3": {"Cs": 41.4, "I": 61.3, "Br": 49.5}}, "ground_state": {"method": "r²SCAN+rVV10", "program": "our DFT code", "energy_above_hull_meV_per_atom": 48, "magnetic_order": "none"}, "notes_on_the_results": {"notes": ["The basins leave out 5% of the cell, where the density is under 0.001 electrons per bohr³."]}, "run_times": {"this_property": ["Our DFT code, r²SCAN+rVV10 single point with Bader charges (8 atoms, 120 k-points): 61 s on 4 vCPUs (Intel Xeon)."]}}